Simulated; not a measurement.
{"formula": "Na3LiAg4F8", "space_group": "C2/m", "property": "electric field gradients and quadrupole couplings", "method": {"name": "r²SCAN", "program": "dft", "known_error": "In our tests on 74 crystals, 83 quadrupole couplings of various elements lay typically 10% from the measured ones, and within 25% four times in five, though small ones can be far off."}, "notes": ["The gradients are for atoms at rest. Vzz is the tensor's principal value of largest size. A coupling is the size of eQVzz/h, for the isotope's tabulated quadrupole moment Q (Stone, IAEA, INDC(NDS)-0833, 2021). A site's number counts its element's sites in the structure's order.", "The remaining notes are on the crystal's structure and ground state.", "r²SCAN puts Cu's and Ag's filled d levels too high, so such a compound's gap is typically 1 to 2 eV too narrow, and can close."], "caution": "Some of these results are doubtful; see the notes after them.", "values": {"sites": {"Na1": {"Vzz_1e21_V_per_m2": 0.31, "asymmetry": 0.69, "Vzz_axis": "at 50° to its shortest bond (to F)", "isotope": "23Na", "quadrupole_coupling_size_MHz": 0.787, "highest_NQR_line_MHz": 0.423}, "Na2": {"Vzz_1e21_V_per_m2": 0.43, "asymmetry": 0.64, "Vzz_axis": "at 78° to its shortest bond (to F)", "isotope": "23Na", "quadrupole_coupling_size_MHz": 1.09, "highest_NQR_line_MHz": 0.579}, "Li": {"Vzz_1e21_V_per_m2": -0.062, "asymmetry": 0.25, "isotope": "7Li", "quadrupole_coupling_size_MHz": 0.06, "highest_NQR_line_MHz": 0.03}, "Ag1": {"Vzz_1e21_V_per_m2": -3.81, "asymmetry": 0.94}, "Ag2": {"Vzz_1e21_V_per_m2": -5.56, "asymmetry": 0.13}, "Ag3": {"Vzz_1e21_V_per_m2": -5.69, "asymmetry": 0.81}, "F1": {"Vzz_1e21_V_per_m2": 2.06, "asymmetry": 0.17}, "F2": {"Vzz_1e21_V_per_m2": 2.28, "asymmetry": 0.13}, "F3": {"Vzz_1e21_V_per_m2": 2.47, "asymmetry": 0.41}}}, "structure": {"cell": {"a": 11.002, "b": 6.353, "c": 6.849, "beta": 121.6}, "sites": [["Na", "2a", 0, 0, 0], ["Na", "4e", 0.25, 0.25, 0], ["Li", "2b", 0, 0.5, 0], ["Ag", "2c", 0, 0, 0.5], ["Ag", "2d", 0, 0.5, 0.5], ["Ag", "4f", 0.25, 0.25, 0.5], ["F", "4i", 0.2384, 0, 0.2191], ["F", "4i", 0.2786, 0, 0.7946], ["F", "8j", 0.0106, 0.2589, 0.7871]], "relaxed_in": "r²SCAN", "starting_structure": "a calculated one from the Alexandria database"}, "ground_state": {"method": "r²SCAN", "program": "dft", "energy_above_hull_meV_per_atom": 26, "magnetic_order": "none"}, "notes_on_the_results": {"notes": ["Where the asymmetry is near 1, Vzz's sign and axis say little."]}, "run_times": {"this_property": ["r²SCAN single point with electric field gradients (16 atoms, 192 k-points): 3 s on 16 vCPUs (AMD EPYC)."]}}